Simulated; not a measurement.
{"formula": "NbMoAl6", "space_group": "P4/mmm", "property": "relaxed structure and formation energy", "method": {"name": "r²SCAN", "program": "dft", "known_error": "On alloys and other crystals with few anions or none in our tests, it missed measured formation enthalpies by 0.05 eV per atom and volumes by 1.5% on average. Its competing phases and elements may have used any of our builds. Put on one zero, their energies agreed within 0.13 meV per atom in nine of ten, but about one magnetic run in fifty ended in another state."}, "notes": ["A learned potential took the relaxation's first steps, and DFT finished it. No distortion of lower symmetry was looked for, except any that an order of spins or orbitals brings, so the crystal may be unstable against one.", "The hull is built from a list of measured and predicted phases of these elements, in the same method. Most of those were relaxed by a learned potential and then loosely by DFT, which in a few left the potential's cell as it was.", "In our tests the cohesive energies of 22 transition metals missed by 0.4 eV per atom on average, and a compound carries its elements' errors in proportion.", "The states at the Fermi level are averaged over about 0.1 eV.", "A label such as Al1 counts that element's sites, in the structure's order.", "The formation energy is relative to bcc Nb, bcc Mo and fcc Al.", "Our list of phases has no other structure of this formula, so none was compared.", "The relaxed crystal is itself among the listed phases, one from the Materials Project.", "r²SCAN can give a metal moments that are too large, or that the real one lacks, and can choose the wrong order."], "caution": "Some of these results are doubtful; see the notes after them.", "values": {"formation_energy_eV_per_atom": -0.397, "energy_above_hull_meV_per_atom": 20, "cohesive_energy_eV_per_atom": 4.6, "band_gap_eV": 0.0, "states_at_fermi_level_per_eV_per_atom": 0.11, "unenhanced_sommerfeld_coefficient_mJ_per_K2_per_mol_of_atoms": 0.27, "density_g_per_cm3": 4.74, "volume_Å3_per_atom": 15.37, "magnetic_order": "antiferromagnetic", "kind_of_order_is_decided_in_this_method": true, "net_moment_μB_per_formula_unit": 0.0, "dimensions_of_bonding": 3, "is_polar": false, "nearest_neighbours_Å": {"Al–Al": 2.7, "Mo–Al": 2.7, "Nb–Al": 2.7}, "neighbours": {"Nb": "12 Al (4 at 2.70 and 8 at 2.87 Å) [cuboctahedron]", "Mo": "12 Al (4 at 2.70 and 8 at 2.81 Å) [cuboctahedron]", "Al1": "4 Mo at 2.70 Å and 8 Al at 2.81 Å [cuboctahedron]", "Al2": "4 Nb at 2.70 Å and 8 Al at 2.87 Å [cuboctahedron]", "Al3": "8 Al (4 at 2.70, 2 at 2.81 and 2 at 2.87 Å), 2 Mo at 2.81 Å and 2 Nb at 2.87 Å [cuboctahedron]"}, "shortest_distances_of_other_pairs_Å": {"Nb–Nb": 3.82, "Mo–Mo": 3.82}, "lowest_mixture_of_other_formulas": [{"formula": "MoAl3", "space_group": "C2/m", "share_of_atoms": 0.5, "formation_energy_eV_per_atom": -0.355, "structure_is_from": "the Materials Project"}, {"formula": "NbAl3", "space_group": "I4/mmm", "share_of_atoms": 0.5, "formation_energy_eV_per_atom": -0.481, "structure_is_from": "the Materials Project"}], "energy_above_that_mixture_meV_per_atom": 20}, "structure": {"cell": {"a": 3.823, "c": 8.415}, "sites": [["Nb", "1a", 0, 0, 0], ["Mo", "1d", 0.5, 0.5, 0.5], ["Al", "1b", 0, 0, 0.5], ["Al", "1c", 0.5, 0.5, 0], ["Al", "4i", 0, 0.5, 0.2546]], "relaxed_in": "r²SCAN", "before_relaxation": {"source": "a calculated one from the Materials Project", "space_group": "P4/mmm", "cell": {"a": 3.836, "c": 8.496}, "sites": [["Nb", "1a", 0, 0, 0], ["Mo", "1d", 0.5, 0.5, 0.5], ["Al", "1b", 0, 0, 0.5], ["Al", "1c", 0.5, 0.5, 0], ["Al", "4i", 0, 0.5, 0.2542]]}}, "notes_on_the_results": {"notes": ["In its magnetic order, a distortion strains the crystal by up to 1.7%, which is averaged out in the structure that is given.", "It has no gap, as the valence and conduction bands overlap, by at least 0.61 eV."]}, "run_times": {"relaxation_and_ground_state": ["The learned potential PET-MAD, first guess at the structure, which DFT may not use (8 atoms): 14 s on 4 vCPUs (AMD EPYC).", "r²SCAN single point, 11 runs: from 5 s (8 atoms, 294 k-points, light settings) to 17 s (8 atoms, 648 k-points, spin-polarised) on 4 vCPUs (AMD EPYC), summing to 1.9 min.", "r²SCAN single point, 8 runs (spin-polarised): from 8 s (16 atoms, 150 k-points, light settings) to 38 s (32 atoms, 180 k-points) on 16 vCPUs (AMD EPYC), summing to 2.0 min.", "r²SCAN relaxation, 4 runs (spin-polarised): from 13 s (8 atoms, 294 k-points, 8 steps) to 38 s (32 atoms, 80 k-points, 6 steps) on 16 vCPUs (AMD EPYC), summing to 88 s.", "r²SCAN single point with band energies, 3 runs (16 atoms, 360 k-points, spin-polarised): from 16 s (bands at 15 k-points) to 21 s (bands at 164 k-points) on 16 vCPUs (AMD EPYC), summing to 55 s.", "Together these used 79 vCPU-minutes."]}}